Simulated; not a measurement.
{"formula": "InS2BrO8", "space_group": "C2/m", "property": "spin–orbit splittings at the band edges", "method": {"name": "r²SCAN with spin–orbit coupling", "program": "our DFT code", "known_error": "In our tests on 11 semiconductors with no atom heavier than tellurium, r²SCAN's split-off energies were typically 5% under the measured ones (in Carrier and Wei, arXiv:cond-mat/0403409), while its gaps are usually too narrow, and its spin splittings have had only one test against measurement (Sakano et al., arXiv:1205.3005)."}, "notes": ["The bands, and so the gap, were made self-consistent with spin–orbit coupling, with no atom moved.", "The crystal has an inversion, which with time reversal keeps every level twofold, so no band's spins are split.", "Coordinates of k are in the reciprocal axes of the conventional cell.", "The remaining notes are on the crystal's structure and ground state.", "The gap in r²SCAN is typically 20 to 30% too narrow, by our tests."], "values": {"r²SCAN_gap_without_the_coupling_eV": 2.79, "r²SCAN_gap_with_the_coupling_eV": 2.79, "valence_top_at": "zone-boundary point k = (0, 0, 0.5)", "conduction_bottom_at": "near k = (0.27, 0.01, 0.21)", "valence_spin_splitting_meV": 0, "valence_spin_splitting_coefficient_α_eV_Å": 0, "conduction_spin_splitting_meV": 0, "conduction_spin_splitting_coefficient_α_eV_Å": 0}, "structure": {"cell": {"a": 9.148, "b": 5.358, "c": 8.314, "beta": 104.87}, "sites": [["In", "2a", 0, 0, 0], ["S", "4i", 0.2996, 0, 0.7918], ["Br", "2c", 0, 0, 0.5], ["O", "4i", 0.1881, 0, 0.8905], ["O", "4i", 0.2289, 0, 0.6092], ["O", "8j", 0.1042, 0.2761, 0.1727]], "relaxed_in": "r²SCAN", "starting_structure": "a calculated one from the Alexandria database"}, "ground_state": {"method": "r²SCAN", "program": "our DFT code", "energy_above_hull_meV_per_atom": 48, "magnetic_order": "none"}, "repeats": [{"of": "a study of the band edges with spin–orbit coupling", "report": ["VASP calculated the crystal again in r²SCAN with spin–orbit coupling, self-consistently and with no atom moved. VASP's levels were taken at the k-points of our DFT code's edges. The bands without the coupling are our DFT code's.", "Band gap with the coupling: 2.76 eV, indirect, from the zone-boundary point k = (0, 0, 0.5) to a point near k = (0.27, 0.01, 0.21). At the valence edge's k-point the direct gap is only 9.9 meV wider. Here k is in the reciprocal axes of the conventional cell.", "Without the coupling, neither edge is a threefold level that lies clear of the other bands, so no split-off energy is given.", "The crystal has an inversion, which with time reversal keeps every level twofold, so no band's spins are split."]}], "notes_on_the_results": {"notes": ["Without the coupling, neither edge is a threefold level that lies clear of the other bands, so no split-off energy is given."]}, "run_times": {"this_property": ["Our DFT code, r²SCAN+SOC single point with band energies (12 atoms, 63 k-points, with a search for the band edges over many further k-points): 21 s on 16 vCPUs (Intel Xeon)."]}}